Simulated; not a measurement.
{"formula": "RbI", "space_group": "Fm-3m", "property": "the electronic and static permittivities, Born charges and optical vibrations at Γ", "method": {"name": "the dielectric response, starting from the crystal as relaxed in PBEsol", "program": "our DFT code", "run_in": "PBEsol", "as_run": ["Our DFT code calculated the response to a field and the vibrations at Γ by perturbation theory in PBEsol, for the relaxed crystal."], "by_quantity": ["birefringence: PBEsol, of the electrons alone, at long wavelengths; in size", "refractive index: PBEsol, of the electrons alone, at long wavelengths"], "in_general": "Perturbation theory gives the electronic permittivity and, except in most magnets, the Born charges. Where it can't take the ground state's functional, another stands in. Harmonic vibrations give the ions' part. Against measurements, r²SCAN's electronic permittivity was typically 5% off (HSE06's 2%), at worst 31% high or 66% low, and the top frequency 3%. Across 120 crystals, r²SCAN's static permittivity was typically 4% off below 20, and 21% above. Our DFT code gives the electrons' response and force constants. A repeat uses VASP. Our own scripts take slopes where runs give only forces or Berry phases, impose symmetry and sum rules, find the modes, and apply Gonze and Lee's formulas."}, "notes": ["Our DFT code calculated the response to a field and the vibrations at Γ by perturbation theory in PBEsol, for the relaxed crystal."], "values": {"electronic_permittivity": 2.87, "static_permittivity": 5.3, "refractive_index": 1.694, "birefringence": 0, "lowest_optical_vibration_at_Γ_in_cm⁻¹": 74, "highest_vibration_at_Γ_without_the_longitudinal_shift_in_cm⁻¹": 74, "highest_vibration_at_Γ_with_the_longitudinal_shift_in_cm⁻¹": 100}, "structure": {"cell": {"a": 7.293}, "sites": [["Rb", "4a", 0, 0, 0], ["I", "4b", 0.5, 0.5, 0.5]], "relaxed_in": "PBEsol", "starting_structure": "a measured one from the Crystallography Open Database"}, "notes_on_the_results": {"notes": ["Electronic permittivity ε∞, with the ions held: 2.87. Well below the gap and above the vibrations, the mean gives a refractive index of 1.694.", "Born charges in e, as means over directions: Rb +1.16, I −1.16.", "Static permittivity, with the ions free and the cell held: 5.32. The ions' part comes from the vibration at 74 cm⁻¹, whose kinetic energy is 60% Rb and 40% I.", "Optical vibrations at Γ, without the longitudinal shift, in cm⁻¹: 74* (×3). Those marked * are infrared-active. With the field that a long polar wave brings, the highest frequency in any direction is 100 cm⁻¹."]}, "run_times": {"this_calculation": ["Our DFT code, PBEsol DFPT Γ-point phonons, permittivity and Born charges with their ground state (2 atoms, 5×5×5 k-mesh, 6×6×6 k-mesh for the field's response in a reduced basis): 10 s on 4 vCPUs (Intel Xeon)."]}}